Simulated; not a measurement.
{"formula": "BaCaPtSi3", "space_group": "Fmmm", "property": "orbital make-up of the electronic states", "method": {"name": "r²SCAN, with Löwdin's projections of the states", "program": "our DFT code", "known_error": "In our tests on 61 crystals, our DFT code and VASP agreed within 0.05 eV on a centre and 1 point on a share nine times in ten, but another choice of orbitals often changes a share by 10 to 60% of itself, and typically moves a centre by 0.1 eV, or by 0.3 for an early metal's d and 0.7 for a metal's p."}, "notes": ["Our DFT code projects the states on free atoms' orbitals, made orthogonal by Löwdin's method, and our own script averages over energy, so counts and shares are approximate.", "A shell's centre is the mean energy of the middle 80% of its filled states, over all its element's atoms, and its marks are the means around their 10% and 90% points. Its count includes its share of the bonds, so a formally empty shell has one too.", "Energies are from the Fermi level, and states are counted down to −12 eV, or −17 for Ba 5p and Si 3p. A shell may have gaps between its marks, so its centre is a mean and needn't be a level. Weight in a distant band can pull a mark far out, and the centre too.", "Densities of states are of both spins, and are converged to about 5%, except beside narrow peaks and in dips. Those at the Fermi level are averaged over about 0.1 eV, so beside a steep edge they take in its tail.", "The rest of the states lies in shells that aren't named, such as most elements' outer s, or in no orbital, as between the atoms. Most metals' empty p shells aren't projected on, so their neighbours' counts and shares take in part of that weight.", "The empty d shells of Ba and Ca are projected on for the shares, and not for the counts.", "The d shells of Ba and Ca are wide enough to take in part of the neighbours' states, so their weight at the Fermi level can be too high.", "These states are calculated without spin–orbit coupling, which would split Ba 5p and Pt 5d."], "values": {"filled_shells": {"Ba 5p": {"electrons_per_atom": 6.0, "centre_eV": -13.17, "lower_mark_eV": -13.4, "upper_mark_eV": -11.6}, "Pt 5d": {"electrons_per_atom": 9.2, "centre_eV": -3.4, "lower_mark_eV": -4.9, "upper_mark_eV": -1.7}, "Si 3p": {"electrons_per_atom": 3.3, "centre_eV": -2.99, "lower_mark_eV": -7.2, "upper_mark_eV": -0.6}}, "states_at_the_fermi_level_per_eV_per_atom": 0.44, "mean_states_per_eV_per_atom_in_ranges_from_the_fermi_level": {"−1.5 to 0 eV": 0.51, "−0.3 to 0 eV": 0.4, "0 to 0.3 eV": 0.41, "0 to 1.5 eV": 0.34}, "shares_at_the_fermi_level_percent": {"Si 3p": 49, "Ba 5d": 17, "Ca 3d": 12, "Pt 5d": 10, "the rest": 11}, "states_at_the_fermi_level_per_eV_per_atom_of_its_element": {"Ba 5d": 0.45, "Ca 3d": 0.33, "Pt 5d": 0.28, "Si 3p": 0.44}}, "structure": {"cell": {"a": 8.286, "b": 9.407, "c": 14.378}, "sites": [["Ba", "8f", 0.25, 0.25, 0.25], ["Ca", "8h", 0, 0.2426, 0], ["Pt", "8i", 0, 0, 0.1634], ["Si", "8i", 0, 0, 0.3353], ["Si", "16n", 0.2502, 0, 0.4191]], "relaxed_in": "r²SCAN", "starting_structure": "a calculated one from the Open Quantum Materials Database"}, "ground_state": {"method": "r²SCAN", "program": "our DFT code", "energy_above_hull_meV_per_atom": 62, "magnetic_order": "none"}, "notes_on_the_results": {"notes": ["Within 1.5 eV of the Fermi level the density of states, per eV and atom and averaged over about 0.1 eV, is highest (0.72) at −1.40 eV. It stays above half of that from −2.33 to −0.18 eV, which reaches beyond those 1.5 eV. Within 1.5 eV of the Fermi level it is lowest (0.20) at +0.40 eV."]}, "run_times": {"this_property": ["Our DFT code, r²SCAN single point with density of states, 2 runs (12 atoms, 6×6×6 k-mesh, 12×12×12 k-mesh for the density of states): 23 to 34 s each on 16 vCPUs.", "Of these, the runs added for the analysis of the shells (methods run: r²SCAN) used 6.1 vCPU-minutes.", "Of these, the runs added for the analysis of the Fermi level (methods run: r²SCAN) used 9.1 vCPU-minutes.", "A calculation may also rest on runs that weren't added for it."]}}